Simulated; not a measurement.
{"title": "Ligand's substitution by a radical, on hydroxylated α-Al₂O₃(0001), with 15.3 bridging OH per nm²: first AlMe₂Cl monomer binds at O–H and loses Me as CH₄; and in this step the radical OH replaces the grafted group's Me, which leaves as a radical", "sort": "ligand's substitution by a radical", "process": "Steps of this sort occur in a plasma's half-cycle of atomic layer deposition. These molecules and this surface are one of many combinations that were calculated for comparison, and need not be a working process.", "equation": "O–AlMeCl* + OH → O–AlCl(OH)* + Me", "notation": "A star marks what is bound to the surface. The atoms before a grafted atom count the surface's hydrogens that its ligands have taken, and it may be bonded to more. Me is methyl.", "surface": "hydroxylated α-Al₂O₃(0001), with 15.3 bridging OH per nm², carrying the product of O–H* + AlMe₂Cl → O–AlMeCl* + CH₄. Its Al atom is bonded to one O and two OH of the face's own", "molecules": ["AlMe₂Cl, chlorodimethylaluminium (DMAC)", "OH, hydroxyl radical"], "series": [{"series": "on several surfaces: first AlMe₂Cl monomer binds at X–H and loses Me as CH₄; and in this step the radical OH replaces the grafted group's Me, which leaves as a radical", "what_changes": "the surface", "here": "hydroxylated α-Al₂O₃(0001), with 15.3 bridging OH per nm²"}, {"series": "on hydroxylated α-Al₂O₃(0001), with 15.3 bridging OH per nm²: first a precursor of Al binds at O–H and loses Me as CH₄; and in this step the radical OH replaces the grafted group's Me, which leaves as a radical", "what_changes": "the rest of the precursor", "here": "AlMe₂Cl monomer"}, {"series": "on hydroxylated α-Al₂O₃(0001), with 15.3 bridging OH per nm²: first AlMe₂Cl monomer binds at O–H and loses Me as CH₄; and in this step the radical OH replaces the grafted group's L, which leaves as a radical", "what_changes": "which ligand L reacts", "here": "Me"}, {"series": "on hydroxylated α-Al₂O₃(0001), with 15.3 bridging OH per nm²: first AlMe₂Cl monomer binds at O–H and loses Me as CH₄; and in this step the radical R replaces the grafted group's Me, which leaves as a radical", "what_changes": "the radical R", "here": "OH"}], "method": {"slab": "The slab was cut from the bulk crystal, with 4 Al–O₃–Al layers, of which the lowest is held. Each outer Al was replaced by three H. Its back is bare and relaxed. The cell has r²SCAN+rVV10's own lattice constants. For this record DFT relaxed all but the 35 held atoms of the slab's 159 (Al₅₀CH₂₃O₈₄Cl), in a periodic cell of 12.58 by 12.58 Å at 120° (1.37 nm²) that is 22.5 Å high. Any DFT that went into making the slab beforehand, as for its lattice constants, was done in our DFT code, another plane-wave PAW code.", "dft": "Plane-wave PAW DFT in VASP 6.6.1, with a cutoff of 500 eV, the Γ point alone, Gaussian smearing of 0.01 eV and a dipole correction. Each gas is one molecule in a box, at the same cutoff. The PAW datasets are VASP's Al, C_GW_new, Cl_h, H_GW and O_GW_new, whose projectors are applied in real space on slabs. Structures were converged on r²SCAN+rVV10's own forces, to 0.03 eV/Å unless a doubt says otherwise, by our optimiser, in which a learned potential only chooses the next point. Each energy is then a single point from a fresh start, with its total moment held at a whole number. Where a closed shell on a slab had orbitals that polarise easily, or a narrow gap, a start with opposed moments was tried too, and a triplet if that won, if the gap was narrow or, in r²SCAN+rVV10, if one atom had filled and empty levels close together. A molecule with a small gap was tried at other total moments. Other methods began from r²SCAN+rVV10's moments, and on a slab kept an open shell's total. The lowest state is given, and that search can miss a lower one. The values in HSE06-D3(BJ), rev-vdW-DF2 and RPBE are such single points on r²SCAN+rVV10's structures, and not those methods' own minima or saddles. RPBE has no dispersion term, so can put a state that dispersion binds, as it does a large adsorbed molecule, far too high. Short launches in RPBE start each run, seed its spins, and print the charges of r²SCAN+rVV10's orbitals, which they then hold still. Their energies and forces, of which VASP can warn, aren't used.", "search": "Paths were searched with the potential PET-MAD (PET-MAD-S 1.6, learned from r²SCAN without spin), with D3(BJ) added. From 1 choice of reacting atoms it relaxed 195 poses with the bonds half made, tried to climb from 7 of them to saddles, and drove the bonds from 20 other starts, and found 14 paths, repeats included. A path, or another reaction altogether, may exist.", "zero_point_terms": "They are harmonic, from the vibrations of 13 atoms at and around the reacting bonds, with all the others held. Each is for r²SCAN+rVV10's own states, and needn't suit a method whose value is between others. DFT's are from central differences of 0.03 Å, which soften the turning of an X–H, so that a free H₂'s or HF's reads up to about 200i cm⁻¹. "}, "known_errors": ["This sort of step hasn't been checked against measurements. Where 17 of our saddles' energies from the gas were set against experiments, mostly for small molecules on silicon and metals, r²SCAN+rVV10 was off by 0.38 eV on average (70% of their mean size), and too low in 16. On the same structures the error was 0.30 eV (55%) in rev-vdW-DF2, 0.28 eV (51%) in RPBE. These checks, and any counts of repeated searches, are from calculations in our DFT code, another code. On our DFT code's structures for 81 cases, VASP's barriers and energies differed from that code's by a mean 0.016 eV in r²SCAN+rVV10 (1.4% of their mean size), by 0.009 eV or less in HSE06-D3(BJ) and RPBE (under 1%), and by 0.031 eV in rev-vdW-DF2 (3%). In the 38 quickest of 64 cases that were repeated whole, r²SCAN+rVV10's values differed by a median 0.013 eV (1%). But three of those searches ended with another path or site, and had values up to fourfold, or 1.5 eV, apart.", "In 97 random steps of this kind, searched with one potential, a second search with twice the tries found a path more than 0.1 eV lower, or one with no barrier, in 16, where barriers averaged 0.9 eV. Three slower ones hadn't ended, and neither search can find a mechanism that wasn't among its routes.", "In our DFT code, a finer k-mesh moved barriers and reaction energies by under 0.01 eV on average (under 1%), and by 0.17 eV at most.", "Energies are electronic ones, extrapolated to no smearing, with no zero-point, thermal or entropy terms and no spin–orbit coupling. They hold for this slab and coverage, and the slab's size wasn't varied for this case."], "doubts": ["Some of these results are doubtful; see the notes after them."], "reacting_bonds": {"where_the_product's_search_began": "at the grafted Al", "bonds_to_form": ["Al154–O160"], "bonds_to_break": ["Al154–C155"]}, "outcome": "No path for this step was found, so the barrier is unknown. One search ended thus: “The search hadn't ended after 182 DFT calculations.” The product is the lowest that a separate search with the potential found, relaxed by DFT.", "values": [{"quantity": "barrier", "definition": "No path was found.", "eV": null}, {"quantity": "adsorption energy, with the surface already a radical", "definition": "The energy of the adsorbed complex less that of the reactants apart. In that state the surface already has unpaired spins, so the gas isn't merely adsorbed. Only places near the reacting sites were searched.", "eV": {"r²SCAN+rVV10": -1.28, "HSE06-D3(BJ)": -1.03, "rev-vdW-DF2": -1.33, "RPBE": -1.03}, "agreement": "The slab's 3 methods with dispersion agree on the sign, and span 0.30 eV, or 23% of r²SCAN+rVV10's value. RPBE, without dispersion, has the same sign as r²SCAN+rVV10.", "zero_point_term_to_add_eV": {"r²SCAN+rVV10": 0.07}}, {"quantity": "reaction energy", "definition": "The energy of the products apart less that of the reactants apart. It's negative where the step releases energy.", "eV": {"r²SCAN+rVV10": -2.5, "HSE06-D3(BJ)": -2.28, "rev-vdW-DF2": -2.43, "RPBE": -2.35}, "agreement": "The slab's 3 methods with dispersion agree on the sign, and span 0.22 eV, or 9% of r²SCAN+rVV10's value. RPBE, without dispersion, has the same sign as r²SCAN+rVV10.", "zero_point_term_to_add_eV": {"r²SCAN+rVV10": 0.02}}], "notes": ["HSE06-D3(BJ)'s exact exchange is on VASP's coarser grid (PRECFOCK = Fast). "], "states": {"about": "All of these are r²SCAN+rVV10's, unless a key names another method. An atom's number is its place in the cell, and a bonded neighbour is any atom within about 1.3 times the sum of the covalent radii, which at a saddle can be a mere contact. Energies count from the surface before the step, with any arriving gas far away. Stiff vibrations are the harmonic ones above 1300 cm⁻¹, of the atoms around the reacting bonds alone. An atom's moment is that within its Voronoi cell. A slab's gap and edges are those of the whole thin slab at its k-points, surface states and underside included, so they aren't the material's own. Where a molecule has no bound empty level, its LUMO is a state of its box. The dipole is the whole cell's, and is positive where its positive end is on top. Bader's charges are from VASP's smooth valence density, in basins that critic2 found, and in tests lay up to 0.23 e from those of our DFT code (about 6% of Si's, and 10% of H's). ", "in_order": [{"state": "the surface before the step", "is": "a minimum", "lengths_Å": {"Al154–C155": 2.0}, "stiff_vibrations_per_cm": [1448, 1455, 2961, 3031, 3063, 3565, 3720], "bonded_neighbours_Å": {"Al154": "O128 1.74, O116 1.92, O124 2.05, C155 2.00, Cl159 2.38", "C155": "H156 1.10, H158 1.10, H157 1.10, Al154 2.00"}, "bader_charges_e": {"Al154": 2.43, "C155": -0.59}, "gap_eV": {"r²SCAN+rVV10": 4.96, "HSE06-D3(BJ)": 5.56}, "band_edges_from_the_vacuum_eV": {"r²SCAN+rVV10": {"highest_filled": -6.27, "lowest_empty": -1.31}, "HSE06-D3(BJ)": {"highest_filled": -6.87, "lowest_empty": -1.31}}, "dipole_e_Å": -0.02}, {"state": "the arriving gas", "is": "a molecule of HO", "stiff_vibrations_per_cm": [3693], "bonded_neighbours_Å": {"O160": "H161 0.97"}, "bader_charges_e": {"O160": -0.61}, "moments_muB": {"molecule": 1.0, "O160": 0.95}, "homo_lumo_gap_eV": {"r²SCAN+rVV10": 2.33, "HSE06-D3(BJ)": 4.09}}, {"state": "the adsorbed complex", "is": "a minimum off the path, the lowest that was found with the gas whole, which may lie at another site", "energy_eV": -1.28, "lengths_Å": {"O160–Al154": 1.72, "H161–Al154": 2.36}, "stiff_vibrations_per_cm": [1383, 1398, 2941, 3184, 3256, 3636, 3777, 3878], "bonded_neighbours_Å": {"Al154": "O128 1.69, O160 1.72, Cl159 2.15, C155 2.34", "O160": "H161 0.96, Al154 1.72", "H161": "O160 0.96"}, "bader_charges_e": {"Al154": 2.41, "O160": -1.44, "H161": 0.65, "sum over the atoms from the gas": -0.79}, "moments_muB": {"cell": 1.0, "C155": 0.6}, "gap_eV": {"r²SCAN+rVV10": 1.13, "HSE06-D3(BJ)": 2.09}, "dipole_e_Å": 0.92, "other_bonds_since_the_reactants": "O116–Al154 and O124–Al154 parted"}, {"state": "the surface after the step", "is": "a minimum", "lengths_Å": {"Al154–O160": 1.78}, "stiff_vibrations_per_cm": [3580, 3616, 3854], "bonded_neighbours_Å": {"Al154": "O128 1.73, O160 1.78, O116 1.91, O124 1.99, Cl159 2.33", "O160": "H161 0.96, Al154 1.78"}, "bader_charges_e": {"Al154": 2.48, "O160": -1.46}, "gap_eV": {"r²SCAN+rVV10": 5.37, "HSE06-D3(BJ)": 6.18}, "band_edges_from_the_vacuum_eV": {"r²SCAN+rVV10": {"highest_filled": -6.52, "lowest_empty": -1.16}, "HSE06-D3(BJ)": {"highest_filled": -7.32, "lowest_empty": -1.14}}, "dipole_e_Å": 0.11}, {"state": "the leaving gas", "is": "a molecule of CH₃", "stiff_vibrations_per_cm": [1393, 1394, 3103, 3287, 3292], "bonded_neighbours_Å": {"C155": "H158 1.08, H156 1.08, H157 1.08"}, "bader_charges_e": {"C155": -0.08}, "moments_muB": {"molecule": 1.0, "C155": 0.73}, "homo_lumo_gap_eV": {"r²SCAN+rVV10": 3.83, "HSE06-D3(BJ)": 4.4}}]}, "structures": {"about": "Positions in Å of the reacting groups and the atoms that hold them, with the vacuum along +z. The slab is periodic in its plane, so two bonded atoms may be printed a cell apart. The minima and saddles are r²SCAN+rVV10's.", "the surface before the step": "O116 6.00 5.22 12.78; O124 4.24 7.31 12.61; O128 3.20 4.67 12.61; Al154 4.31 5.53 13.64; C155 3.61 6.59 15.18; H156 3.02 5.94 15.84; H157 3.00 7.49 15.00; H158 4.45 6.92 15.81; Cl159 5.07 3.90 15.19", "the surface after the step": "O116 6.00 5.22 12.75; O124 4.23 7.31 12.62; O128 3.21 4.66 12.59; Al154 4.31 5.56 13.57; Cl159 5.06 4.10 15.23; O160 3.47 6.55 14.79; H161 3.48 6.20 15.68"}, "notes_on_the_results": {"doubts": ["In the adsorbed complex the surface's own atoms have moments of 0.9 μB in all, where they had almost none. So an electron has already passed, or a bond has opened, and any value that counts from that state isn't from the unreacted gas."]}, "run_times": ["search for the lowest product with the learned potential PET-MAD and D3(BJ), 2 runs (161 to 164 atoms): 348 to 659 s each on 16 vCPUs (AMD EPYC, Intel Xeon).", "first guesses at the step's saddles with the learned potential PET-MAD and D3(BJ) (164 atoms): 427 s on 16 vCPUs (AMD EPYC).", "relaxations with a learned potential, and not DFT (159 atoms): 46 s on one shared H100.", "checks of the proposed structures with the learned potential PET-MAD and D3(BJ) (164 atoms): 93 s on 8 vCPUs (AMD EPYC).", "r²SCAN+rVV10 relaxation in VASP, with the learned potential PET-MAD choosing the steps (154 atoms): 700 s on 16 vCPUs (AMD EPYC).", "r²SCAN+rVV10 single point in VASP, after a rough start in RPBE, 12 runs (154 to 161 atoms): 236 to 1,863 s each on 32 vCPUs (AMD EPYC, Intel Xeon).", "r²SCAN+rVV10 relaxation of a molecule in VASP, with the learned potential PET-MAD choosing the steps, 4 runs (2 to 10 atoms): 336 to 1,090 s each on 8 vCPUs (AMD EPYC, Intel Xeon).", "r²SCAN+rVV10 single point of a molecule in VASP, after a rough start in RPBE, 3 runs (2 to 10 atoms): 121 to 343 s each on 8 vCPUs (AMD EPYC, Intel Xeon).", "r²SCAN+rVV10 relaxation in VASP, with the learned potential PET-MAD choosing the steps, 11 runs (157 to 161 atoms): 463 to 7,542 s each on 32 vCPUs (AMD EPYC, Intel Xeon).", "relaxations with the learned potential PET-MAD and D3(BJ) (159 atoms): 209 s on 16 vCPUs (Intel Xeon).", "search for the step's paths with the learned potential PET-MAD and D3(BJ) (161 atoms): 6,138 s on 16 vCPUs (AMD EPYC).", "r²SCAN+rVV10 search for saddles and their ends in VASP, with the learned potential PET-MAD choosing the steps, 2 runs (161 atoms): 53,869 to 86,651 s each on 32 vCPUs (AMD EPYC, Intel Xeon).", "rev-vdW-DF2 single point of a molecule in VASP, after a rough start in RPBE, 2 runs (2 to 4 atoms): 171 to 184 s each on 8 vCPUs (AMD EPYC, Intel Xeon).", "RPBE single point of a molecule in VASP, after a rough start in RPBE, 2 runs (2 to 4 atoms): 88 to 95 s each on 8 vCPUs (AMD EPYC, Intel Xeon).", "HSE06-D3(BJ) single point of a molecule in VASP, after a rough start in RPBE, 2 runs (2 to 4 atoms): 68 to 84 s each on 8 vCPUs (AMD EPYC, Intel Xeon).", "rev-vdW-DF2 single point in VASP, after a rough start in RPBE, 3 runs (157 to 161 atoms): 193 to 570 s each on 16 vCPUs (AMD EPYC).", "RPBE single point in VASP, after a rough start in RPBE, 3 runs (157 to 161 atoms): 161 to 469 s each on 16 vCPUs (AMD EPYC).", "HSE06-D3(BJ) single point in VASP, after a rough start in RPBE, 3 runs (157 to 161 atoms): 499 to 1,549 s each on 32 vCPUs (AMD EPYC, Intel Xeon).", "r²SCAN+rVV10 force constants by finite differences in VASP, 3 runs (157 to 161 atoms): 4,645 to 12,856 s each on 32 vCPUs (AMD EPYC, Intel Xeon).", "r²SCAN+rVV10 force constants by finite differences in VASP, 2 runs (2 to 4 atoms): 963 to 2,027 s each on 8 vCPUs (Intel Xeon)."]}